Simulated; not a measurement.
{"formula": "Na2Sr7Al6F34", "space_group": "C2/m", "property": "orbital make-up of the electronic states", "method": {"name": "r²SCAN, with Löwdin's projections of the states", "program": "our DFT code", "known_error": "In our tests on 61 crystals, our DFT code and VASP agreed within 0.05 eV on a centre and 1 point on a share nine times in ten, but another choice of orbitals often changes a share by 10 to 60% of itself, and typically moves a centre by 0.1 eV, or by 0.3 for an early metal's d and 0.7 for a metal's p."}, "notes": ["Our DFT code projects the states on free atoms' orbitals, made orthogonal by Löwdin's method, and our own script averages over energy, so counts and shares are approximate.", "A shell's centre is the mean energy of the middle 80% of its filled states, over all its element's atoms, and its marks are the means around their 10% and 90% points. Its count includes its share of the bonds, so a formally empty shell has one too.", "What a shell has below the lowest energy that is counted, as in the 2s bands of N, O and F, is left out, so its count can be short.", "Energies are from the valence-band top, and states are counted down to −12 eV. A shell may have gaps between its marks, so its centre is a mean and needn't be a level. Weight in a distant band can pull a mark far out, and the centre too.", "The shares of the highest filled and the lowest empty state are means over any states that are degenerate with them. Those within 0.3 eV can differ, since a flatter band nearby can outweigh that state.", "The empty d shell of Sr is projected on for the shares, and not for the counts.", "The d shell of Sr is wide enough to take in part of the neighbours' states, so its weight in the filled states can be too high.", "The remaining notes are on the crystal's structure and ground state.", "The gap of a halide in r²SCAN is typically 25 to 35% too narrow, by our tests."], "caution": "Some of these results are doubtful; see the notes after them.", "structure": {"cell": {"a": 16.051, "b": 10.803, "c": 7.238, "beta": 101.16}, "sites": [["Na", "2a", 0, 0, 0], ["Na", "2c", 0, 0, 0.5], ["Sr", "2b", 0, 0.5, 0], ["Sr", "4i", 0.2387, 0, 0.8744], ["Sr", "8j", 0.1452, 0.1993, 0.302], ["Al", "4i", 0.3304, 0, 0.4552], ["Al", "8j", 0.1102, 0.2572, 0.7994], ["F", "4i", 0.0767, 0, 0.2807], ["F", "4i", 0.254, 0, 0.2346], ["F", "4i", 0.3966, 0, 0.6847], ["F", "8j", 0, 0.2804, 0.797], ["F", "8j", 0.0944, 0.1486, 0.6092], ["F", "8j", 0.1062, 0.3826, 0.6278], ["F", "8j", 0.1157, 0.1297, 0.9647], ["F", "8j", 0.1311, 0.3678, 0.9954], ["F", "8j", 0.2221, 0.2404, 0.8122], ["F", "8j", 0.2326, 0.383, 0.4583]], "relaxed_in": "r²SCAN", "starting_structure": "a measured one from the Crystallography Open Database"}, "values": {"filled_shells": {"Al 3p": {"electrons_per_atom": 0.5, "centre_eV": -3.16, "lower_mark_eV": -4.2, "upper_mark_eV": -1.8}, "F 2p": {"electrons_per_atom": 5.7, "centre_eV": -1.67, "lower_mark_eV": -3.6, "upper_mark_eV": -0.4}}, "shares_within_0.3_eV_of_the_valence_band_top_percent": {"F 2p": 99, "Sr 4d": 1, "the rest": 1}, "shares_within_0.3_eV_of_the_conduction_band_bottom_percent": {"Sr 4d": 5, "F 2p": 2, "Al 3p": 1, "the rest": 92}, "shares_of_the_highest_filled_state_percent": {"F 2p": 99}, "shares_of_the_lowest_empty_state_percent": {"Sr 4d": 4, "Al 3p": 1, "the rest": 95}}, "ground_state": {"method": "r²SCAN", "program": "our DFT code", "energy_above_hull_meV_per_atom": 0, "magnetic_order": "none"}, "notes_on_the_results": {"notes": ["The rest of the states lies in shells that aren't named, such as most elements' outer s, or in no orbital, as between the atoms. At the conduction-band bottom it is so large that the named shells are a poor description. Most metals' empty p shells aren't projected on, so their neighbours' counts and shares take in part of that weight."]}, "run_times": {"this_property": ["Our DFT code, r²SCAN single point with density of states, 2 runs (49 atoms, 36 k-points, 392-point k-mesh for the density of states): 2.0 to 2.6 min each on 16 vCPUs (AMD EPYC).", "Of these, the runs added for the analysis of the shells (methods run: r²SCAN) used 42 vCPU-minutes.", "Of these, the runs added for the analysis of the band edges (methods run: r²SCAN) used 32 vCPU-minutes.", "A calculation may also rest on runs that weren't added for it."]}}